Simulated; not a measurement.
{"formula": "AlN", "crystal": "AlN", "space_group": "P6_3mc", "property": "how much a point defect lowers the lattice thermal conductivity", "of": {"defect": "Sb on Al's site", "site": "2b (0.3333, 0.6667, 0.0017)", "charge": 2, "unpaired_electrons": 0, "guest's_distance_from_that_site_in_r²SCAN_Å": 0.03, "masses_amu": {"Sb": 121.8, "Al": 27.0}, "1e20_per_cm3_as_percent_of_the_atoms": 0.1}, "series": ["Defects on Al's site in AlN, at a charge of +2, as scatterers of heat", "Sb on Al's site in AlN, at each charge, as a scatterer of heat", "Sb on Al's site in different crystals, at a charge of +2, as a scatterer of heat"], "method": {"programs": "VASP 6.6.1 for the forces, phono3py 4.13 for three-phonon scattering and the Boltzmann equation, FourPhonon 1.3 for four-phonon scattering, and our own scripts for the sum over the three lowest branches, isotope scattering (by Tamura's formula), relaxations, force constants and T-matrix", "steps": ["The defect's spin and starting structure were taken from a separate search of ours in VASP, among several structures. By that search's energies in r²SCAN, set against HSE06's band edges, this is its stable charge for Fermi levels from 0 to 3.18 eV above the valence-band top, in a gap of 5.6 eV.", "It was relaxed in r²SCAN in supercells of 72 and 192 sites, and from r²SCAN's structure in HSE06 and in PBEsol in 72, each at that method's own lattice constants, in a uniform background charge. Since one k-point can distort a defect in the small supercell, r²SCAN relaxed it there with 3 symmetric ones, and the force that one alone then leaves was taken out of the other two methods' relaxations. Its distances and stretching constants are given for the large supercell in r²SCAN, and for the small one in the other two.", "In each of those, force constants were calculated for the guest and its first neighbours, and for any far-moved or spin-bearing atoms and their neighbours, by moves of ±0.02 Å, with symmetry used for equivalent atoms. In r²SCAN's small supercell that was done for the nearest 18 atoms, out to about the second neighbours, and every method takes the outer ones' part from there. HSE06 and PBEsol take the change from the small supercell to the large one from r²SCAN. Further out, to about 9 Å, the change in the force constants comes from the defect's strain and the pure crystal's third-order constants.", "Each phonon's rate of scattering is the T-matrix's, which holds to all orders for one defect in an endless crystal (after Mingo and others, 2010). It's averaged over the defect's orientations, multiplied by the concentration, and added to the phonon's other rates. A rate that is given for a frequency is a weighted mean over the phonons within about 12% of it, each scaled to it as the fourth power (or within about 20% and as the square, for the pure crystal's). So near a sharp resonance it can be far from the rate at that very frequency. Mass and bonds interfere, so their separate parts don't add up to the whole. A resonance here is a frequency at which one scattering channel's phase shift rises through an odd multiple of π/2, where that channel scatters as strongly as it can. It may be sharp or very broad, and is counted only if the shift goes on by at least 0.1π before it falls back. The shifts are found with the crystal's spectrum smoothed over about 0.2% of its highest frequency, so a resonance that needs a sharper feature of that spectrum, such as a flat band's edge, isn't counted. In 200 tests on coarser grids of frequencies and wavevectors, 96% gave the same result within 3%. In the others the lowest resonance moved by up to 60%, or was found on only one grid.", "The pure crystal was relaxed in each method, at 0 K and with no thermal expansion. HSE06's was relaxed in r²SCAN with the hybrid's change in the forces and stress added, as found in a supercell of 72 atoms.", "Its harmonic force constants come from moving each atom by ±0.02 Å, in r²SCAN in a supercell of 192 atoms. HSE06's and PBEsol's are those, plus the method's own difference from r²SCAN in 72 atoms. Each supercell has one k-point, away from Γ, and a cutoff of 420 eV. The dipoles' long-range part has VASP's Born charges in PBEsol, and the electronic permittivity in r²SCAN from our DFT code. It's multiplied by 1.01 in HSE06 and 0.92 in PBEsol, as fitted to their distant force constants.", "Its third- and fourth-order constants were fitted to the forces in small, randomly shaken supercells, in r²SCAN and in PBEsol. HSE06 has no fit of its own. It takes r²SCAN's, with the third order multiplied by 0.99, the ratio of the two methods' cubic forces in one shaken supercell.", "The conductivity is the lattice's alone, with three-phonon, four-phonon and natural isotope scattering, and is a mean over directions unless one is named. Relaxation times were summed over a mesh of 10,625 wavevectors, except in the three lowest branches, which our own script summed over 6,000 distinct ones that crowd towards Γ. There the three- and four-phonon rates are interpolated, with the three-phonon ones near Γ calculated on meshes two and four times as fine. For longer waves than were calculated, both are taken to fall as the square of the frequency. What the full solution of the Boltzmann equation adds to the relaxation times' result was taken from a mesh of 2,025 wavevectors, and the tunnelling between branches was added."], "known_error": "This method missed our pass mark against measurements at 300 K. For 11 impurities that give few free carriers, r²SCAN's added thermal resistivity is typically off by a factor of 1.6, either way, where the mark was 1.5. The worst three are off by 2.5 to 3, and the conductivity itself typically by 22%. Of 21 pairs of their samples that differ clearly, 15 are in the right order. A twelfth impurity gave no result. It's much worse for dopants that give free carriers. For five in Si, 3C-SiC and GaN, the measured added resistivity is typically four times r²SCAN's, and can be far more, probably because the carriers' own scattering is left out. So these values aren't those of a crystal with that many free carriers. The change in the force constants is cut off beyond the nearest atoms, in every method alike. Against r²SCAN's own forces for a frozen sound wave, on ten dopants, that put the bonds' part of the scattering off by about 10% in the middle of the acoustic band, and by a typical factor of 1.5 (2.7 at worst) at the lowest frequencies tested, either way. Against published calculations of 12 defects, r²SCAN's added resistivity is within 40% for nine. For three shallow dopants it's about two to four times smaller than theirs, which we haven't explained."}, "results": {"r²SCAN": {"mean_conductivity_at_300_K_without_free_carriers_W_per_m_K": {"pure": 339, "1e17 per cm³": 337, "1e18 per cm³": 324, "1e19 per cm³": 256, "1e20 per cm³": 123, "1e21 per cm³": 35.0}, "defects_per_cm3_that_lower_it_by": {"a tenth": 2.6e+18, "half": 4.6e+19}, "with_1e20_defects_per_cm3": {"fall_at_300_K_percent": 64, "added_thermal_resistivity_at_300_K_m_K_per_kW": 5.2, "conductivity_at_300_K_with_part_of_the_scattering_W_per_m_K": {"the change of mass alone": 135, "the change of the bonds alone": 257}, "other_conductivities_W_per_m_K": {"across c, at 300 K": {"pure": 347, "with_defects": 123}, "along c, at 300 K": {"pure": 324, "with_defects": 123}, "at 200 K": {"pure": 724, "with_defects": 161}, "at 400 K": {"pure": 219, "with_defects": 99.9}, "at 600 K": {"pure": 129, "with_defects": 73.4}, "with boundaries that limit free paths to 20 nm, at 300 K": {"pure": 36.8, "with_defects": 28.0}, "with boundaries that limit free paths to 100 nm, at 300 K": {"pure": 103, "with_defects": 55.3}, "with boundaries that limit free paths to 1000 nm, at 300 K": {"pure": 227, "with_defects": 83.3}}, "below_which_half_of_the_heat_is_carried_by_relaxation_times_at_300_K": {"frequency_THz": {"pure": 5.4}, "free_path_nm": {"pure": 280}}, "mean_scattering_rates_of_phonons_at_300_K_per_ns": {"2 THz": {"by_the_defects": 2.3, "by_their_mass_alone": 2.0, "by_their_bonds_alone": 0.1, "in_the_pure_crystal": 3.2}, "3 THz": {"by_the_defects": 24, "by_their_mass_alone": 18, "by_their_bonds_alone": 0.64, "in_the_pure_crystal": 7.0}, "4 THz": {"by_the_defects": 250, "by_their_mass_alone": 170, "by_their_bonds_alone": 2.2, "in_the_pure_crystal": 13}, "6 THz": {"by_the_defects": 130, "by_their_mass_alone": 140, "by_their_bonds_alone": 14, "in_the_pure_crystal": 32}, "8 THz": {"by_the_defects": 93, "by_their_mass_alone": 58, "by_their_bonds_alone": 65, "in_the_pure_crystal": 63}, "12 THz": {"by_the_defects": 90, "by_their_mass_alone": 70, "by_their_bonds_alone": 37, "in_the_pure_crystal": 150}}}, "lowest_resonance": {"frequency_THz": 4.3}, "the_guest's_neighbours": [{"to": "3 N", "distance_Å": 1.98, "stretching_constant_eV_per_Å2": 16.9}, {"to": "1 N", "distance_Å": 2.0, "stretching_constant_eV_per_Å2": 14.9}], "Al's_neighbours_in_the_pure_crystal": [{"to": "3 N", "distance_Å": 1.89, "stretching_constant_eV_per_Å2": 9.0}, {"to": "1 N", "distance_Å": 1.9, "stretching_constant_eV_per_Å2": 8.2}], "principal_stiffnesses_against_moving_that_atom_alone_eV_per_Å2": {"Sb": [31.4, 36.2, 36.2], "Al in the pure crystal": [20.8, 23.0, 23.0]}}, "HSE06": {"mean_conductivity_at_300_K_without_free_carriers_W_per_m_K": {"pure": 334, "1e17 per cm³": 333, "1e18 per cm³": 320, "1e19 per cm³": 253, "1e20 per cm³": 122, "1e21 per cm³": 34.9}, "defects_per_cm3_that_lower_it_by": {"a tenth": 2.7e+18, "half": 4.7e+19}, "with_1e20_defects_per_cm3": {"fall_at_300_K_percent": 63, "added_thermal_resistivity_at_300_K_m_K_per_kW": 5.2, "conductivity_at_300_K_with_part_of_the_scattering_W_per_m_K": {"the change of mass alone": 134, "the change of the bonds alone": 258}, "other_conductivities_W_per_m_K": {"across c, at 300 K": {"pure": 342, "with_defects": 122}, "along c, at 300 K": {"pure": 320, "with_defects": 123}, "at 200 K": {"pure": 712, "with_defects": 160}, "at 400 K": {"pure": 216, "with_defects": 99.4}, "at 600 K": {"pure": 127, "with_defects": 72.9}, "with boundaries that limit free paths to 20 nm, at 300 K": {"pure": 36.8, "with_defects": 27.9}, "with boundaries that limit free paths to 100 nm, at 300 K": {"pure": 102, "with_defects": 54.9}, "with boundaries that limit free paths to 1000 nm, at 300 K": {"pure": 224, "with_defects": 82.8}}, "below_which_half_of_the_heat_is_carried_by_relaxation_times_at_300_K": {"frequency_THz": {"pure": 5.3}, "free_path_nm": {"pure": 280}}, "mean_scattering_rates_of_phonons_at_300_K_per_ns": {"2 THz": {"by_the_defects": 2.3, "by_their_mass_alone": 2.1, "by_their_bonds_alone": 0.094, "in_the_pure_crystal": 3.3}, "3 THz": {"by_the_defects": 23, "by_their_mass_alone": 19, "by_their_bonds_alone": 0.6, "in_the_pure_crystal": 7.1}, "4 THz": {"by_the_defects": 220, "by_their_mass_alone": 180, "by_their_bonds_alone": 2.0, "in_the_pure_crystal": 14}, "6 THz": {"by_the_defects": 140, "by_their_mass_alone": 140, "by_their_bonds_alone": 12, "in_the_pure_crystal": 32}, "8 THz": {"by_the_defects": 94, "by_their_mass_alone": 59, "by_their_bonds_alone": 61, "in_the_pure_crystal": 65}, "12 THz": {"by_the_defects": 90, "by_their_mass_alone": 70, "by_their_bonds_alone": 37, "in_the_pure_crystal": 150}}}, "lowest_resonance": {"frequency_THz": 4.4}, "the_guest's_neighbours": [{"to": "3 N", "distance_Å": 1.97, "stretching_constant_eV_per_Å2": 18.1}, {"to": "1 N", "distance_Å": 1.98, "stretching_constant_eV_per_Å2": 16.0}], "Al's_neighbours_in_the_pure_crystal": [{"to": "3 N", "distance_Å": 1.89, "stretching_constant_eV_per_Å2": 8.8}, {"to": "1 N", "distance_Å": 1.9, "stretching_constant_eV_per_Å2": 7.9}], "principal_stiffnesses_against_moving_that_atom_alone_eV_per_Å2": {"Sb": [33.1, 37.8, 37.8], "Al in the pure crystal": [20.6, 22.8, 22.8]}}, "PBEsol": {"mean_conductivity_at_300_K_without_free_carriers_W_per_m_K": {"pure": 308, "1e17 per cm³": 307, "1e18 per cm³": 294, "1e19 per cm³": 234, "1e20 per cm³": 113, "1e21 per cm³": 32.0}, "defects_per_cm3_that_lower_it_by": {"a tenth": 2.7e+18, "half": 4.7e+19}, "with_1e20_defects_per_cm3": {"fall_at_300_K_percent": 63, "added_thermal_resistivity_at_300_K_m_K_per_kW": 5.6, "conductivity_at_300_K_with_part_of_the_scattering_W_per_m_K": {"the change of mass alone": 125, "the change of the bonds alone": 230}, "other_conductivities_W_per_m_K": {"across c, at 300 K": {"pure": 314, "with_defects": 112}, "along c, at 300 K": {"pure": 297, "with_defects": 114}, "at 200 K": {"pure": 644, "with_defects": 145}, "at 400 K": {"pure": 201, "with_defects": 92.1}, "at 600 K": {"pure": 118, "with_defects": 67.7}, "with boundaries that limit free paths to 20 nm, at 300 K": {"pure": 35.5, "with_defects": 27.1}, "with boundaries that limit free paths to 100 nm, at 300 K": {"pure": 97.6, "with_defects": 53.0}, "with boundaries that limit free paths to 1000 nm, at 300 K": {"pure": 211, "with_defects": 79.2}}, "below_which_half_of_the_heat_is_carried_by_relaxation_times_at_300_K": {"frequency_THz": {"pure": 5.2}, "free_path_nm": {"pure": 260}}, "mean_scattering_rates_of_phonons_at_300_K_per_ns": {"2 THz": {"by_the_defects": 3.0, "by_their_mass_alone": 2.4, "by_their_bonds_alone": 0.15, "in_the_pure_crystal": 3.7}, "3 THz": {"by_the_defects": 35, "by_their_mass_alone": 25, "by_their_bonds_alone": 0.93, "in_the_pure_crystal": 7.8}, "4 THz": {"by_the_defects": 330, "by_their_mass_alone": 240, "by_their_bonds_alone": 3.0, "in_the_pure_crystal": 15}, "6 THz": {"by_the_defects": 100, "by_their_mass_alone": 100, "by_their_bonds_alone": 27, "in_the_pure_crystal": 36}, "8 THz": {"by_the_defects": 99, "by_their_mass_alone": 65, "by_their_bonds_alone": 54, "in_the_pure_crystal": 70}, "12 THz": {"by_the_defects": 87, "by_their_mass_alone": 65, "by_their_bonds_alone": 33, "in_the_pure_crystal": 180}}}, "lowest_resonance": {"frequency_THz": 4.1}, "the_guest's_neighbours": [{"to": "3 N", "distance_Å": 1.98, "stretching_constant_eV_per_Å2": 16.5}, {"to": "1 N", "distance_Å": 2.01, "stretching_constant_eV_per_Å2": 14.3}], "Al's_neighbours_in_the_pure_crystal": [{"to": "3 N", "distance_Å": 1.89, "stretching_constant_eV_per_Å2": 8.8}, {"to": "1 N", "distance_Å": 1.9, "stretching_constant_eV_per_Å2": 7.9}], "principal_stiffnesses_against_moving_that_atom_alone_eV_per_Å2": {"Sb": [29.7, 34.2, 34.2], "Al in the pure crystal": [19.6, 21.8, 21.8]}}}, "agreement": "At 300 K, 1e20 of these defects per cm³ lower the mean conductivity by 64% in r²SCAN, 63% in HSE06 and 63% in PBEsol. So the methods agree closely on the added resistivity, whose largest value is 1.08 times the smallest. Beside that of the Al that it replaces, the guest's mean stiffness is 55% higher in r²SCAN, 64% higher in HSE06 and 55% higher in PBEsol. In every method the change of mass alone scatters more than that of the bonds. The lowest resonance is at 4.3 THz in r²SCAN, 4.4 THz in HSE06 and 4.1 THz in PBEsol.", "structure": {"host": {"cell_in_Å": {"r²SCAN": {"a": 3.105, "c": 4.976}, "HSE06": {"a": 3.104, "c": 4.975}, "PBEsol": {"a": 3.113, "c": 4.982}}, "sites_in_r²SCAN": [["Al", "2b", 0.3333, 0.6667, 0.0017], ["N", "2b", 0.3333, 0.6667, 0.3833]], "starting_structure": "a measured one from the Crystallography Open Database"}, "the_guest's_place_in_r²SCAN_as_fractions_of_the_cell": [0.334, 0.667, 0.997], "nearby_atoms_in_r²SCAN_in_Å_from_the_guest_with_x_along_a_and_y_in_the_plane_of_a_and_b": [["Sb", 0.0, 0.0, 0.0], ["N", 1.63, -0.94, -0.61], ["N", 0.0, 1.88, -0.61], ["N", -1.63, -0.94, -0.61], ["N", 0.0, 0.0, 2.0], ["N", 0.0, 0.0, -3.02], ["Al", 1.58, -0.92, -2.57], ["Al", 0.0, 1.83, -2.57], ["Al", -1.59, -0.92, -2.57], ["Al", 0.0, 1.86, 2.58], ["Al", 1.61, -0.93, 2.58], ["Al", -1.61, 2.75, 0.04], ["Al", 1.57, -2.77, 0.04], ["Al", 3.18, 0.02, 0.04], ["Al", 1.61, 2.75, 0.04], ["Al", -3.18, 0.02, 0.04], ["Al", -1.61, -0.93, 2.57], ["Al", -1.57, -2.77, 0.04]]}, "notes": {"on all the methods": ["These values are for this defect alone, spread at random, with no clusters or precipitates. The higher concentrations may be far more than the crystal can dissolve.", "A charged defect comes with free carriers or with other defects that balance its charge, and their own scattering is left out, as is any heat that carriers conduct. For a shallow dopant, the free carriers can scatter more than the dopant does.", "The charge's pull on the ions is included only within the supercell. In 16 tests in r²SCAN, carrying it on to 11 Å by Coulomb's law typically raised the added resistivity by about 10% (from −4 to +21%), so it's probably a little low here, unless other charges screen that pull. The rates at the lowest frequencies typically rose by half, and at most nearly threefold, while some others fell. In 56 more tests it moved the lowest resonance by over 10% in about a tenth, and at most by a factor of two.", "Spin–orbit coupling is left out.", "In r²SCAN, the added resistivity at 1e20 per cm³ changes by 1.9% without the finest mesh of wavevectors, by relaxation times, and by 0.15% if the second neighbours' own force constants come from the strain alone.", "The pure crystal's own force constants and scattering rates were calculated once beforehand, in 203 core-hours, which the runs below leave out.", "VASP prints its BRMIX warning once in a charged cell's first, rough run, since that starts from neutral atoms' density. That one is harmless."]}, "run_times": ["r²SCAN relaxation in VASP, 2 runs (72 to 192 atoms): 377 to 575 s each on 32 vCPUs (AMD EPYC, Intel Xeon).", "r²SCAN relaxation in VASP (72 atoms): 87 s on 16 vCPUs (Intel Xeon).", "r²SCAN force constants in VASP (72 atoms): 1,459 s on 16 vCPUs (AMD EPYC).", "the change in the force constants, and the supercell's stability, 4 runs: 1 to 2 s each on 4 vCPUs (AMD EPYC, Intel Xeon).", "r²SCAN force constants in VASP, 2 runs (192 atoms): 767 to 2,568 s each on 32 vCPUs (AMD EPYC).", "the T-matrix, and the Boltzmann equation in phono3py, 3 runs: 213 to 228 s each on 16 vCPUs (AMD EPYC, Intel Xeon).", "the scattering's phase shifts, for any resonances, 3 runs: 69 to 70 s each on 16 vCPUs (AMD EPYC, Intel Xeon).", "HSE06 relaxation in VASP (72 atoms): 345 s on 16 vCPUs (Intel Xeon).", "HSE06 force constants in VASP (72 atoms): 1,382 s on 16 vCPUs (AMD EPYC).", "PBEsol relaxation in VASP (72 atoms): 55 s on 16 vCPUs (AMD EPYC).", "PBEsol force constants in VASP (72 atoms): 368 s on 16 vCPUs (AMD EPYC)."]}